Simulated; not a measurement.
{"formula": "Ga3AlO6", "space_group": "R-3", "property": "point defect", "of": {"defect": "Al vacancy"}, "method": {"name": "HSE06 supercell at one k-point, with the atoms relaxed from where r²SCAN left them after a search in PBEsol, and corrected for its size, with r²SCAN's changes of energy in a larger supercell of 220 atoms", "program": "VASP 6.6.1, with our DFT code for the band gap and the permittivities, and pydefect 0.10.1 for the correction", "known_error": "This sort of defect wasn't checked systematically, but donors' levels deeper than 0.1 eV were 0.3 eV from measured ones on average, and anion vacancies' 0.5 eV; it binds localised holes less deeply than our study in r²SCAN, by up to 2 eV in the widest gaps; those tests had no larger supercell and no relaxation in the hybrid."}, "notes": ["Charges from +3 to −3 were calculated, in a supercell of 80 atoms whose images lie 9.9 Å apart. There, at one mean-value k-point, away from Γ, VASP relaxed 55 defect structures with PBEsol, and then, with r²SCAN, the best at each charge that the defect held. A relaxation stops, often at its first step in the second functional, once it is predicted to gain under 4 meV more in the first or 8 meV in the second, and that gain is counted. One that runs out of steps may have up to 50 meV left. The size correction (after Kumagai and Oba) uses a static permittivity of 11.5 to 16.3 by axis.", "At a charge of −1 or above, the vacancy's holes can bond the anions around it in many ways. So further starting structures brought those anions together, or moved one towards the empty site. The most promising new structures, if any, were also relaxed in r²SCAN, and count where it finds them clearly lower. A still lower one isn't ruled out.", "Only the nearest neighbours are listed, so longer bonds may be left out.", "The remaining notes are on the crystal's structure and ground state.", "The gap in r²SCAN is typically 20 to 30% too narrow, by our tests."], "caution": "Some of these results are doubtful; see the notes after them.", "structure": {"cell": {"a": 4.929, "c": 26.675}, "sites": [["Ga", "6c", 0, 0, 0.0737], ["Ga", "6c", 0, 0, 0.1784], ["Ga", "6c", 0, 0, 0.3213], ["Al", "6c", 0, 0, 0.4258], ["O", "18f", 0.001, 0.2994, 0.3759], ["O", "18f", 0.0109, 0.6955, 0.1246]], "relaxed_in": "r²SCAN", "starting_structure": "an ordered model of a disordered alloy, made by putting other elements into a structure from the Materials Project or the Crystallography Open Database and relaxing it with the learned potential PET-OMat"}, "values": {"host_band_gap_eV": 5.29, "stable_charges": null, "transition_levels": [{"charges": "+3/+2", "above_valence_band_eV": null, "below_conduction_band_eV": null}, {"charges": "+2/+1", "above_valence_band_eV": null, "below_conduction_band_eV": null}, {"charges": "+1/-2", "above_valence_band_eV": null, "below_conduction_band_eV": null}, {"charges": "-2/-3", "above_valence_band_eV": 2.04, "below_conduction_band_eV": 3.25}], "capture_of_a_carrier": {"charge_before": -2, "captures": "electron", "zero_phonon_line_eV": 3.25, "relaxation_energy_eV": 1.37, "mean_phonon_energy_meV": 61, "huang_rhys_factor": 22.7, "classical_barrier_to_nonradiative_capture_eV": 0.64, "emission_peak_if_radiative_eV": 1.87, "emission_width_at_300_K_eV": 0.75}}, "ground_state": {"method": "r²SCAN", "program": "our DFT code", "energy_above_hull_meV_per_atom": 21, "magnetic_order": "none"}, "notes_on_the_results": {"notes": ["VASP then relaxed the perfect cell and eight of the defect's structures in HSE06, on the same lattice. The perfect cell's atoms hardly moved. The valence-band top is the perfect cell's highest level, moved by r²SCAN's step from its k-point to the true top. The gap of 5.29 eV is HSE06's by our DFT code on r²SCAN's structure, plus the 0.01 eV by which relaxing widened it at the cell's k-point.", "With r²SCAN, VASP also relaxed the states that are stable or nearly so in a larger supercell, of 220 atoms whose images lie 13.0 Å apart, and corrected them likewise. That changed their energies by +0.22 eV at +3, +0.26 eV at +2, +0.15 eV at +1, −0.10 eV at −2 and −0.17 eV at −3. HSE06 wasn't run in that cell, and its energies at those charges are given the same changes. A still larger cell might move a level by up to as much again, either way.", "As the Fermi level rises through the gap, the defect's charge seems to go from +3 to +2, then +1, then −2, then −3. (+3/+2) isn't settled, and came out 0.61 eV above the valence-band top and 4.67 eV below the conduction-band bottom. (+2/+1) isn't settled, and came out 1.18 eV above the valence-band top and 4.11 eV below the conduction-band bottom. (+1/−2) isn't settled: at a charge of 0, a further hole may well be held like the one before it, but this method can't show by how much. The charge of +1 may not be stable at all, since the state at a charge of −1 may lie lower. (−2/−3) lies 2.04 eV above the valence-band top and 3.25 eV below the conduction-band bottom.", "Counting from the valence-band top, the study from r²SCAN's energies, in HSE06's gap of 5.28 eV on r²SCAN's structure, has (+3/+2) at 0.35 eV; (+2/+1) at 1.23 eV; (+1/−2) unsettled at 1.62 eV; (−2/−3) at 2.57 eV. That study's energy at a charge of −2 isn't plain r²SCAN's, whose self-interaction tends to spread a carrier. The trapped hole's energy is taken from its orbital, as calculated in the same structure without that carrier. Not all of that study's levels are settled.", "At a charge of −3, its 6 nearest O (at first 1.87 to 1.99 Å away) move about 0.2 Å outwards. At a charge of −2, with one unpaired electron and 73% of the atoms' spin on one O, its 6 nearest O (at first 1.87 to 1.99 Å away) move about 0.2 Å outwards. At a charge of +1, one O atom nearby moves 1.8 Å, into the empty site, and then has 2 O at 1.43 Å. At a charge of +2, with one unpaired electron and 80% of the atoms' spin on two O, one O atom nearby moves 1.8 Å, into the empty site, and then has 2 O at 1.29 to 1.38 Å. At a charge of +3, one O atom nearby moves 1.9 Å, into the empty site, and then has 2 O at 1.35 to 1.43 Å, while one other O atom moves 1.2 Å, and 4 atoms have between them formed 3 O–O bonds of 1.35 to 1.45 Å.", "The defect's own relaxation in HSE06 gained 0.92 eV at +3, 0.17 eV at +2, 0.09 eV at +1, 0.26 eV at −2 and 0.02 eV at −3. With self-interaction taken out, the study in r²SCAN traps a hole 2.57 eV from the valence-band top, at a charge of −2. Methods can differ by half an eV or more on such a carrier, even on one structure.", "At a charge of −2 the defect can capture an electron from the conduction-band bottom, which frees 3.25 eV. The atoms then move, by 2.3 amu^½ Å in mass-weighted distance, and give 1.37 eV to phonons, so the emission peaks at 1.87 eV. Of that relaxation, 0.40 eV is the correction for the cell's size, mostly for the ions' polarisation beyond it. The motion and its forces are only those within the cell. By the forces that set off that motion, the phonons' mean energy is 61 meV, and so the Huang–Rhys factor is 23. That makes the band 0.68 eV wide at half its height in the cold, and 0.75 eV at 300 K. The two states' parabolas cross 0.64 eV up, which is the classical barrier to capture without light. Any error in HSE06's gap passes into these energies. Stiff modes rule the phonons' mean energy, so the Huang–Rhys factor is a lower bound. In our one test, HSE06 put the emission of C in GaN 0.6 eV too low.", "These further numbers aren't settled. States at a charge of 0 and −1 aren't counted, since a carrier is held only weakly or loosely, and a distortion that wasn't calculated might trap it. If they are counted, then by HSE06's own states, at +3, +2, +1, 0, −1, −2 and −3, the metastable (0/−1) lies 1.39 eV above the valence-band top, the metastable (−1/−2) lies 1.66 eV above the valence-band top, (+1/−2) lies 1.85 eV above the valence-band top, the uncounted state at a charge of −1 misses being stable by 0.19 eV and the uncounted state at a charge of 0 misses being stable by 0.65 eV.", "HSE06 often makes so wide a gap too narrow, by a few tenths of an eV or, in the widest, by over 2 eV, so levels may lie further from one edge or both than is given, and one just inside the true gap may be missed."]}, "run_times": {"this_property": ["Our DFT code, r²SCAN single point (20 atoms, 50 k-points): 4 s on 4 vCPUs (AMD EPYC).", "Our DFT code, HSE06 single point with band energies (20 atoms, 32 k-points, bands at 2 k-points): 32 s on 16 vCPUs (AMD EPYC).", "Our DFT code, r²SCAN single point with band energies (20 atoms, 108 k-points, bands at 4 k-points): 10 s on 4 vCPUs (AMD EPYC).", "Our DFT code, r²SCAN DFPT Γ-point phonons, permittivity and Born charges with their ground state (20 atoms, 50 k-points, further k-points of its own for the field's response): 22 s on 16 vCPUs (AMD EPYC).", "pydefect, finite-size charge corrections, 80 runs: 2 to 4 s each on 4 vCPUs, summing to 3.4 min.", "Its runs, timed or not, include those on the perfect crystal, and the semilocal search for the defect's structures."]}}